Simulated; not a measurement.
{"formula": "CuPO4", "space_group": "Cc", "property": "refractive index and optical absorption", "method": {"name": "r²SCAN+rVV10 by independent particles, moved to HSE06's gap, without excitons, local fields, phonons or spin–orbit coupling", "program": "dft"}, "notes": ["The onsets share the error of HSE06's gap. In our one test on a compound with trivalent Cu, Ag or Au, the mixed-valent AgO, HSE06's gap was a few tenths of an eV narrower than the measured one, though it often overstates other metals' gaps between d levels.", "Coordinates of k are in the reciprocal axes of the conventional cell.", "The remaining notes are on the crystal's structure and ground state.", "In our tests on oxides and fluorides of Cu or Ag that is beyond divalent, the gap in r²SCAN+rVV10 was typically 45 to 65% narrower than HSE06's, which may itself be too wide."], "caution": "Some of these results are doubtful; see the notes after them.", "structure": {"cell": {"a": 5.18, "b": 9.601, "c": 5.778, "beta": 107.84}, "sites": [["Cu", "4a", 0, 0.1374, 0], ["P", "4a", 0.0962, 0.3699, 0.6467], ["O", "4a", 0.137, 0.2846, 0.8767], ["O", "4a", 0.1623, 0.2862, 0.4383], ["O", "4a", 0.3321, 0.0484, 0.0709], ["O", "4a", 0.3451, 0.4715, 0.6908]], "relaxed_in": "r²SCAN+rVV10", "starting_structure": "a calculated one from the Alexandria database"}, "values": {"refractive_index_at_long_wavelengths": 2.27, "electronic_permittivity": 5.15, "refractive_index_at_589_nm": 2.65, "refractive_index_at_589_nm_by_polarisation": {"nearly perpendicular to the ab plane": 2.23, "along b": 2.47, "at 10° from a": 3.17}, "birefringence_at_long_wavelengths": 0.679, "birefringence_at_589_nm": 0.945, "abbe_number": null, "onset_of_direct_absorption_at_1_per_μm_eV": 2.49, "onset_above_band_gap_eV": 0.35, "onset_of_direct_absorption_at_10_per_μm_eV": 2.61, "direct_absorption_at_589_nm_per_μm": 0, "efficiency_of_an_ideal_solar_cell_0.5_μm_thick_by_direct_absorption_percent": 10.5}, "ground_state": {"method": "r²SCAN+rVV10", "program": "dft", "energy_above_hull_meV_per_atom": 120, "magnetic_order": "none"}, "notes_on_the_results": {"notes": ["The shift to HSE06's gap, of 1.34 eV, is probably set by d or f levels. It would then be false for the other transitions, and this spectrum far from the real one.", "Every transition is moved up by 1.34 eV, which makes the least direct gap 2.49 eV, as in HSE06. The band gap in HSE06 is 2.14 eV, and without phonons nothing is absorbed between the two.", "The transition across r²SCAN+rVV10's least direct gap, at the zone-boundary point k = (0.5, 0.5, −0.5), is weak: its Kane energy 2|p|²/m is 0.05 eV, as a mean over polarisations. No transition at that point up to 3.0 eV higher has a mean Kane energy of 1 eV.", "Up to 9 eV, the mean ε₂, smoothed by 0.1 eV, has 5 peaks, of which the lowest in energy and the most prominent are 11 at 3.0 eV, 4.0 at 4.2 eV, 2.1 at 5.6 eV and 1.0 at 8.3 eV.", "The mean index rises by 0.7874 from 656 to 486 nm, for an Abbe number of 2.1, which doesn't count, since the crystal absorbs at or near those wavelengths.", "Sunlight (AM1.5G) offers 11.7 mA/cm² above the band gap of 2.14 eV, of which a film 500 nm thick on a mirror, with no reflection at its front, absorbs 6.3 by direct transitions. With only the radiative loss of a perfect absorber with that gap, a film's efficiency would be 10.5%. With so indirect a gap a real film also absorbs with a phonon's help, as silicon does, and could be far more efficient. That is as uncertain as the absorption near the edge.", "The shift exceeds the gap that it corrects, so the strength of the absorption near the edge is uncertain. Local fields, which are strong in a molecule or a molecular ion, would lower the index most along its bonds, and can halve the birefringence.", "If this gap lies between the filled and the empty d levels of Cu, HSE06 may overstate it, since in pyrite it sets such levels over 1 eV farther apart than GW does (Zhang and Jiang, 2021, Front. Chem. 9, 747972). The onsets would then be too high, and the index too low.", "In hindsight, the test on AgO probably shows no error of HSE06's.", "The remaining notes are on the crystal's structure and ground state.", "The crystal's strongest bonds, judged by their lengths, formed layers before its relaxation, and now form a three-dimensional network.", "Another structure of this formula, one built by analogy with a form of AuPO₄, in space group C2/c, lies 38 meV per atom below the crystal."], "on_the_method": {"known_error": "In our test on pyrite, in which so large a shift was set by d levels, this method put the edge of absorption over 1 eV too high."}}, "run_times": {"this_property": ["HSE06 single point with band energies (12 atoms, 108 k-points, bands at 6 k-points): 22 s on 16 vCPUs (AMD EPYC).", "r²SCAN+rVV10 single point with independent-particle optics (12 atoms, 240 k-points, 120-point k-mesh for the optics, 81 bands, k·p interpolation between the k-points): 95 s on 4 vCPUs (Intel Xeon).", "r²SCAN+rVV10 single point with independent-particle optics (12 atoms, 240 k-points, 1 k-point for the optics, 16 empty bands): 10 s on 16 vCPUs (AMD EPYC).", "Together these used 15 vCPU-minutes."]}}